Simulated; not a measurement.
{"formula": "AuTaS2", "space_group": "P-6m2", "property": "shifts of the vibrations at Γ with pressure", "method": {"name": "harmonic modes at Γ, from force constants by perturbation theory in r²SCAN, in cells with 2% less and more volume, with the shape and atoms relaxed", "program": "The DFT code, with our own scripts for the modes and their slopes", "known_error": "In our only test on a metal, Sb, the slope was nearly twice the measured one, while in 14 insulators without moments, half of 62 measured slopes, all under 10 cm⁻¹ per GPa, were met within 0.4."}, "notes": ["A Grüneisen parameter is −d ln ν/d ln V, and a slope is that times the frequency over the bulk modulus, both at zero pressure and 0 K.", "In our tests, two codes' Grüneisen parameters differed by up to 0.15 for lines above 170 cm⁻¹, and mostly by up to 0.4 for those from 90 to 150, and none under 90 was compared. For a line near 90 cm⁻¹ that pressure softens fast, they were −5.9 and −4.4.", "In our tests on 20 non-magnetic metals in r²SCAN, 1.5 times the k-points along each axis changed the highest line's Grüneisen parameter by 3% or less in 18, and by 10 and 14% in the other two.", "The k-points can move a metal's low modes far: in our tests a denser mesh raised one by half in one metal, and made a large imaginary one real in another.", "The values leave out spin–orbit coupling."], "caution": "Some of these results are doubtful; see the notes after them.", "values": {"highest_mode_slope_cm-1_per_GPa": 5.0, "highest_mode_gruneisen_parameter": 1.22, "least_gruneisen_parameter_of_modes_from_50_cm-1": -0.4, "modes": [{"frequency_cm-1": 75, "symmetry": "E′", "allowed_in": "Raman and infrared", "gruneisen_parameter": -0.4, "slope_cm-1_per_GPa": -0.3, "kinetic_energy_and_motion": "Au 55%, Ta 36%"}, {"frequency_cm-1": 168, "symmetry": "A2″", "allowed_in": "infrared", "gruneisen_parameter": 1.5, "slope_cm-1_per_GPa": 2.2, "kinetic_energy_and_motion": "Au 52%, Ta 46%"}, {"frequency_cm-1": 277, "symmetry": "E″", "allowed_in": "Raman", "gruneisen_parameter": 0.76, "slope_cm-1_per_GPa": 1.9, "kinetic_energy_and_motion": "S 100%"}, {"frequency_cm-1": 342, "symmetry": "E′", "allowed_in": "Raman and infrared", "gruneisen_parameter": 0.86, "slope_cm-1_per_GPa": 2.7, "kinetic_energy_and_motion": "S 77%, Ta 23%; stretches Ta–S"}, {"frequency_cm-1": 453, "symmetry": "A1′", "allowed_in": "Raman", "gruneisen_parameter": 1.06, "slope_cm-1_per_GPa": 4.3, "kinetic_energy_and_motion": "S 100%; stretches Ta–S and Au–S"}, {"frequency_cm-1": 460, "symmetry": "A2″", "allowed_in": "infrared", "gruneisen_parameter": 1.22, "slope_cm-1_per_GPa": 5.0, "kinetic_energy_and_motion": "S 84%; stretches Ta–S and Au–S"}], "bulk_modulus_GPa": 111, "percent_change_of_axes_for_1_percent_of_volume": {"a": 0.46, "c": 0.09}}, "structure": {"cell": {"a": 3.328, "c": 7.744}, "sites": [["Au", "1a", 0, 0, 0], ["Ta", "1d", "1/3", "2/3", 0.5], ["S", "2g", 0, 0, 0.301]], "relaxed_in": "r²SCAN", "starting_structure": "a calculated one, made by putting other elements into a structure from the Materials Project or the Crystallography Open Database and relaxing it with the learned potential PET-OMat"}, "ground_state": {"method": "r²SCAN", "program": "dft", "energy_above_hull_meV_per_atom": 2, "magnetic_order": "none"}, "notes_on_the_results": {"notes": ["If it's really a metal, free electrons largely hide the infrared lines.", "A separate calculation of its harmonic spectrum, by frozen waves, found no imaginary mode at its own wavevectors."]}, "run_times": {"this_property": ["r²SCAN relaxation in a fixed cell, 5 runs (4 atoms, 3,600 k-points): from 6 s (1 step) to 14 s (2 steps) on 16 vCPUs, summing to 54 s.", "r²SCAN DFPT Γ-point phonons with their ground state, 3 runs (4 atoms, 3,600 k-points): 4.5 to 6.5 min each on 16 vCPUs (Intel Xeon), summing to 17 min.", "Together these used 4.9 vCPU-hours."]}}